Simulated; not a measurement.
{"property": "capture of carriers at a defect's level", "host": "silicon", "formula": "Si", "space_group": "Fd-3m", "defect": "Bi on a site of Si next to Te on a site of Si", "symbol": "Bi_Si–Te_Si", "level": "(+3/+2)", "series": ["Capture at the levels of Bi_Si–Te_Si in silicon", "Capture at the (+3/+2) level of Bi_Si in silicon, alone and with a neighbouring defect", "Capture at the (+3/+2) level of Te_Si in silicon, alone and with a neighbouring defect"], "method": "Every value is calculated by DFT, and not measured, in our plane-wave PAW DFT code. Each is under its method's name: the screened hybrid HSE06; DD-r²SCAN, which is r²SCAN with a share of 1/ε∞ = 0.089 of unscreened exact exchange; the middle-range hybrid HISS; or plain r²SCAN, whose gap is too narrow. The cell has 216 sites, on r²SCAN's lattice, with a shifted 2×2×2 k-mesh and smooth cutoffs centred on 300 eV (HSE06 and HISS) and 330 eV (DD-r²SCAN and r²SCAN). Each charge's start came from a search of many sites, shapes and spins in r²SCAN and HSE06, on an earlier build. HSE06 relaxed those starts. To find two states that a downhill path joins, one charge's structure is then given the other charge and relaxed. Each method relaxed both states at those spins, and followed each along the line through the minima, with closed shells kept unpolarised. Lower electronic states were searched for at both minima's structures, and not at the other points. The points take a looser SCF tolerance than the default, which moved a test's energy by under 0.2 meV. Where the carrier leaves its orbital on the defect, the difference of the two curves is extended as a straight line. Levels have Kumagai and Oba's correction (Phys. Rev. B 89, 195205), and count from that method's own band edges. Cross-sections follow Alkauskas, Yan and Van de Walle (Phys. Rev. B 90, 075202), on each method's anharmonic curves. All take HSE06's electron–phonon coupling with the bands within 26 meV of the edge, uncorrected for the cell's charge, and a point charge's Sommerfeld factor at HSE06's harmonic mean mass. That analysis is by our own code. There is no spin–orbit coupling, dispersion term, vibrational entropy or narrowing of the gap by vibrations.", "lab_check": {"result": "This kind missed most of the marks that were set before it was compared with measurements. Only its levels passed. The figures are HSE06's, mostly for Si, Ge and GaN, and no gate oxide or silicon nitride was checked.", "levels": "Passed in HSE06 and DD-r²SCAN, and missed in the other two. 55 of 57 were found, and missed by 0.13 eV on average (10% of the gap), and by up to 0.67. DD-r²SCAN's missed by 0.13, HISS's by 0.18 and r²SCAN's by 0.28. Differences within a host missed by 0.14 eV, which is 90% of their mean size, though those over 0.2 eV had the right sign in 93% of pairs. The only three in oxides (Ga₂O₃ and ZnO) were all about 0.4 eV too shallow (34 to 71% of their depth). HSE06's gaps of GaN and AlN are 8% too narrow, and the other hybrids' 5 to 16% too wide. Oxides' gaps may be further off.", "relaxation_energies": "Missed. 20 were too large by 0.17 eV on average (53% of the measured mean), as an offset and not a factor, and the other hybrids' were larger still. In GaN about 0.07 eV of that comes from how the measured ones are defined. Changes within a host were good to 28%, and those over 0.1 eV had the right sign in 96% of pairs. Ten phonon energies were 37% too low, largely as they leave out the ions beyond the cell.", "light": "Missed. All 16 energies were too low, by 0.45 eV on average (17%; DD-r²SCAN's missed by 12% and HISS's by 11%) and by up to 1.3 in ZnO, though changes over 0.2 eV within a host all had the right sign. Ten widths in GaN were within 11% on average, but their order was unreliable.", "cross_sections": "Missed badly. 30 of 44 got a value. The 16 that release under three times their relaxation energy were off by a median factor of 10, and by up to 10⁵. The other 14 were off by a median factor of about 6,000, and by up to 10¹⁰ or more, nearly all too low, as were all 7 at attractive centres.", "barriers": "Missed. The cross-sections' own had a value for only 11, which missed by 0.02 eV on average, or as much as their size. Of the 16 classical barriers on the curves, 8 were under 0.1 eV, and the rest were 0.12 to 2.3 eV. So a high barrier or a small cross-section here doesn't show that the real capture is slow."}, "known_error": "A random sample, of 69 levels of 25 defects, was repeated in HSE06 in a cell about twice as large, at one k-point. In gaps over 2 eV the levels moved by 0.3% of the gap on average, the relaxation energies by 1.5% of their mean and the barriers by 5% of theirs. In narrower gaps those were 1.3%, 7% and 27%, the last mostly in a few cases. Cross-sections typically moved under twofold, but at worst by over 10⁵ (in Ge). By the later, fuller set of those repeats, about one in nine distances between the minima, and one in seven Huang–Rhys factors, moved by 10% or more. Searching 26 crossings in all coordinates changed their barriers by about 20% of their mean, and lowered 5 by over 0.1 eV. In a small cell, VASP's HSE06 repeated 172 sums of the two relaxation energies to 0.3% of their mean in the wider gaps, and to 0.5% in the narrower. In one more it ended in another electronic state, and was 55% higher. A barrier that rests on an extended curve is rough. Searching 61 defects again, with three times the random moves, found a lower state at 7 of their 183 stable charges (4%).", "definitions": "Q is the mass-weighted distance along the straight line from the higher charge's minimum (x = 0) to the lower's (x = 1). A charge's relaxation energy is its energy at the other's structure above its own minimum. Its phonon energy is from the cell's curvature along Q about that minimum, and its Huang–Rhys factor counts the phonons in its relaxation. A barrier on the curves is the least classical energy at which the two states meet, with the carrier at its band's edge. Tunnelling or a crossing off the line can make a real activation energy far lower, and a repulsive centre's field adds to it. Marcus's is (released − λ)²/4λ, for the mean relaxation energy λ, where the two are within twofold. A capture is inverted if it releases more than the final charge's relaxation energy. Light's energies are vertical ones, between the level and that band's edge. They're given where they lie in the gap and both charges keep the carrier on the defect, and don't show that it glows. A width is at half height, for a Gaussian. It takes one vibration along the line for all those in the cell, and so is narrower than they would give wherever soft and stiff ones both take part. A cross-section is for direct capture by many phonons alone, into one final structure, and is the coefficient over √(3kT/m), with the density-of-states mass. It leaves out capture through excited or hydrogen-like states, other vibrations, Auger capture and light, so a real one can be far larger. The carrier is taken to be in its band, though many oxides trap holes by themselves. A host's atom between the sites, with an empty site beside it, has sometimes just swung aside by about 1 Å, with its bonds whole. A small v is a vacancy.", "notes_with_values_in_HSE06_unless_they_name_another_method": ["Some of these results are doubtful; see the notes after them."], "band_gap_eV": {"HSE06": 1.14, "DD-r²SCAN": 1.15, "HISS": 1.42, "r²SCAN": 0.77}, "level_above_valence_band_eV": {"HSE06": 0.15, "DD-r²SCAN": 0.09, "HISS": 0.31, "r²SCAN": -0.1}, "distance_between_the_minima_u½Å": {"HSE06": 3.67, "DD-r²SCAN": 3.63, "HISS": 3.2, "r²SCAN": 3.68}, "longest_move_of_an_atom_Å": {"HSE06": 0.26, "DD-r²SCAN": 0.26, "HISS": 0.24, "r²SCAN": 0.25}, "states": [{"charge": 3, "net_spin_μB": 0, "structure_in_HSE06": "One Bi lies 0.35 Å from a 4-fold site of Si, with 3 Si at 2.62 Å and 1 Te at 2.89 Å. One Te lies on a 4-fold site of Si, with 3 Si at 2.61 Å and 1 Bi at 2.89 Å. Those two atoms are 2.89 Å apart.", "relaxation_energy_eV": {"HSE06": 0.21, "DD-r²SCAN": 0.21, "HISS": 0.23, "r²SCAN": 0.18}, "phonon_energy_meV": {"HSE06": 12, "DD-r²SCAN": 12, "HISS": 15, "r²SCAN": 11}, "Huang_Rhys_factor": {"HSE06": 18.0, "DD-r²SCAN": 17.0, "HISS": 16.0, "r²SCAN": 16.0}}, {"charge": 2, "net_spin_μB": 1, "structure_in_HSE06": "One Bi lies on a 4-fold site of Si, with 3 Si at 2.61 Å and 1 Te at 3.03 Å. One Te lies 0.46 Å from a 4-fold site of Si, with 3 Si at 2.56 Å and 1 Bi at 3.03 Å. Those two atoms are 3.03 Å apart.", "relaxation_energy_eV": {"HSE06": 0.12, "DD-r²SCAN": 0.12, "HISS": 0.16, "r²SCAN": 0.1}, "phonon_energy_meV": {"HSE06": 9, "DD-r²SCAN": 9, "HISS": 11, "r²SCAN": 8}, "Huang_Rhys_factor": {"HSE06": 14.0, "DD-r²SCAN": 14.0, "HISS": 14.0, "r²SCAN": 12.0}}], "electron_capture": {"reaction": "Bi_Si–Te_Si(+3) + e⁻ → Bi_Si–Te_Si(+2)", "centre": "attractive", "energy_released_eV": {"HSE06": 0.99, "DD-r²SCAN": 1.06, "HISS": 1.11, "r²SCAN": 0.88}, "barrier_on_the_curves_eV": {"HSE06": "not found, as the level stops moving", "DD-r²SCAN": "not found, as the level stops moving", "HISS": "not found, as the level stops moving", "r²SCAN": "not found, as the level stops moving"}, "Marcus's_barrier_eV": {"HSE06": 1.02, "DD-r²SCAN": 1.19, "HISS": 1.06, "r²SCAN": 0.98}, "emitted_light_eV": {"HSE06": 0.87, "DD-r²SCAN": 0.93, "HISS": 0.95}, "its_width_at_0_K_eV": {"HSE06": 0.06, "DD-r²SCAN": 0.06, "HISS": 0.09}, "absorbed_light_that_frees_the_carrier_eV": {"HISS": 1.34}, "no_cross_section": "The curves give none."}, "hole_capture": {"reaction": "Bi_Si–Te_Si(+2) + h⁺ → Bi_Si–Te_Si(+3)", "centre": "repulsive", "energy_released_eV": {"HSE06": 0.15, "DD-r²SCAN": 0.09, "HISS": 0.31, "r²SCAN": -0.1}, "barrier_on_the_curves_eV": {"HSE06": 0.0, "DD-r²SCAN": 0.01, "HISS": 0.0, "r²SCAN": 0.1}, "Marcus's_barrier_eV": {"HSE06": 0.0, "DD-r²SCAN": 0.01, "HISS": 0.02, "r²SCAN": 0.1}, "emitted_light_eV": {"HISS": 0.08}, "absorbed_light_that_frees_the_carrier_eV": {"HSE06": 0.27, "DD-r²SCAN": 0.21, "HISS": 0.47}, "direct_multiphonon_cross_section_at_300_K_cm²": {"HSE06": 6.8e-18, "DD-r²SCAN": 3.3e-18, "HISS": 8.9e-18}, "its_range_among_the_hybrids_in_decades": 0.4, "in_HSE06": {"coupling_eV_per_u½Å": 0.0061, "coupling_taken_at": "Bi_Si–Te_Si(+3)", "Sommerfeld_factor_at_300_K": 0.0025, "coefficient_at_300_K_cm³_per_s": 1e-10, "cross_section_cm²": {"150 K": 1.4e-18, "450 K": 1.3e-17}, "its_activation_energy_near_300_K_eV": 0.05}}, "agreement_between_methods": {"the_level_lies": {"in the gap's lower half": "HSE06, DD-r²SCAN and HISS", "outside the gap": "r²SCAN"}, "the_electron's_capture_is": {"inverted": "HSE06, DD-r²SCAN, HISS and r²SCAN"}, "the_hole's_capture_is": {"not inverted": "HSE06, DD-r²SCAN and r²SCAN", "inverted": "HISS"}, "range_of_λ_among_the_hybrids_as_percent_of_its_mean": 17}, "atoms_in_HSE06": {"orbital_that_takes_the_carrier": "By Löwdin's projections at x = 0.5 and one k-point, which can make like atoms differ, it has 33% on Bi1 (mostly p) and 17% on Te1 (mostly p), and 8% on the half of the atoms that is furthest from the defect.", "bonds_and_near_distances_that_change_most_Å_from_+3_to_+2": ["Bi1–Te1 2.889 → 3.026", "Si3–Te1 2.607 → 2.564", "Si1–Te1 2.607 → 2.564", "Si2–Te1 2.607 → 2.564", "Si7–Si6 2.352 → 2.328", "Si8–Si5 2.352 → 2.328"], "columns": "atom | place at x = 0, in Å from the defect's middle | move to x = 1, in Å | moments at x = 0 and 1, in μB", "nearest_atoms": ["Bi1 | -0.83 0.83 0.83 | 0.07 -0.07 -0.07 | 0.00 0.25", "Te1 | 0.83 -0.83 -0.83 | 0.15 -0.15 -0.15 | 0.00 0.18", "Si1 | 2.27 0.80 -2.27 | 0.02 0.00 -0.02 | 0.00 0.01", "Si2 | -0.80 -2.27 -2.27 | 0.00 -0.02 -0.02 | 0.00 0.01", "Si3 | 2.27 -2.27 0.80 | 0.02 -0.02 0.00 | 0.00 0.01", "Si4 | 0.94 2.19 2.19 | -0.06 0.00 0.00 | 0.00 0.05", "Si5 | -2.19 -0.94 2.19 | 0.00 0.06 0.00 | 0.00 0.05", "Si6 | -2.19 2.19 -0.94 | 0.00 0.00 0.06 | 0.00 0.05", "Si7 | -3.42 3.42 0.65 | -0.01 0.01 0.01 | 0.00 0.02", "Si8 | -3.42 0.65 3.42 | -0.01 0.01 0.01 | 0.00 0.02"]}, "curves_in_HSE06": {"columns": "x | Q in u½Å | the cell's energy in eV above its own minimum, of Bi_Si–Te_Si(+3) | of Bi_Si–Te_Si(+2). Brackets mark a point that the curve leaves out, as one charge's electrons are changing their state there or before it, and a dash one that wasn't obtained.", "points": ["-3.03 | -11.12 | 2.617 | –", "-2.27 | -8.34 | 1.415 | –", "-1.53 | -5.64 | 0.618 | (0.791)", "-0.79 | -2.88 | 0.154 | 0.354", "0.00 | 0.00 | 0.000 | 0.120", "0.25 | 0.92 | 0.014 | 0.068", "0.50 | 1.84 | 0.056 | 0.030", "0.75 | 2.75 | 0.123 | 0.008", "1.00 | 3.67 | 0.213 | 0.000", "2.07 | 7.60 | 0.797 | 0.135", "3.21 | 11.80 | (1.442) | 0.560", "4.36 | 16.00 | – | 1.086", "5.50 | 20.20 | – | 2.104"]}, "host_crystal": {"primitive_cell_Å": ["0.0000 2.7221 -2.7221", "-2.7221 -2.7221 0.0000", "0.0000 2.7221 2.7221"], "supercell_matrix": [[-3, -6, -3], [-3, 0, 3], [-3, 0, -3]], "nearest_image_Å": 16.3, "means_over_directions_in_HSE06": {"optical_permittivity": 11.22, "static_permittivity": 11.2}, "masses_of_one_band_and_valley_in_HSE06": {"electron": {"density_of_states": 0.32, "harmonic_mean": 0.26}, "hole": {"density_of_states": 0.57, "harmonic_mean": 0.22}}}, "notes_on_the_results": {"notes_with_values_in_HSE06_unless_they_name_another_method": ["Bi_Si–Te_Si(+2) is never the lowest charge (a negative U), by at least 0.05 eV: +3 and +1 are equal at 0.10 eV from the valence band's edge.", "In the search for starts this pair at +3 and +2 lay above its separated parts at every Fermi level, so there it isn't bound, and would last only while they can't move.", "In HSE06, DD-r²SCAN, HISS and r²SCAN the level stops moving along the line before it reaches the conduction band. An excited state, which an extended curve may follow, or other motions could still take it there, so this doesn't show that electrons are captured slowly.", "In r²SCAN the level lies outside the gap, so one of the two charges would give up its carrier to a band."]}, "run_times": ["HSE06 relaxation and search for lower electronic states in our DFT code, 3 runs (216 atoms): 28 to 37 s each on one H100.", "HSE06 in our DFT code: both charges' relaxations, the points of both curves, and the searches for lower electronic states (216 atoms): 320 s on one H100.", "HSE06 relaxation of the perfect supercell, and band edges in the primitive cell, in our DFT code (216 atoms): 23 s on one H200.", "HSE06 electron–phonon couplings with the band edges in our DFT code (216 atoms): 216 s on one H100.", "DD-r²SCAN in our DFT code: both charges' relaxations, the points of both curves, and the searches for lower electronic states (216 atoms): 369 s on one H100.", "DD-r²SCAN relaxation of the perfect supercell, and band edges in the primitive cell, in our DFT code (216 atoms): 18 s on one H200.", "HISS in our DFT code: both charges' relaxations, the points of both curves, and the searches for lower electronic states (216 atoms): 322 s on one H100.", "HISS relaxation of the perfect supercell, and band edges in the primitive cell, in our DFT code (216 atoms): 29 s on one H100.", "r²SCAN in our DFT code: both charges' relaxations, the points of both curves, and the searches for lower electronic states (216 atoms): 2,255 s on 32 vCPUs (AMD EPYC 9755).", "r²SCAN relaxation of the perfect supercell, and band edges in the primitive cell, in our DFT code (216 atoms): 31 s on 32 vCPUs (AMD EPYC)."]}